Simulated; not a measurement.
{"formula": "FeAs2O4", "space_group": "P4_2/mbc", "property": "relaxed structure and formation energy", "method": {"name": "r²SCAN+U (U = 2.5 eV on Fe)", "program": "dft", "known_error": "On oxides and halides with a U in our tests, it missed measured formation enthalpies by 0.03 eV per atom and volumes by 1% on average. Its competing phases and elements may have used any of our builds. Put on one zero, their energies agreed within 0.13 meV per atom in nine of ten, but about one magnetic run in fifty ended in another state."}, "notes": ["A learned potential took the relaxation's first steps, and DFT finished it. No distortion of lower symmetry was looked for, except any that an order of spins or orbitals brings, so the crystal may be unstable against one.", "The hull is built from a list of measured and predicted phases of these elements, in the same method. Most of those were relaxed by a learned potential and then loosely by DFT, which in a few left the potential's cell as it was.", "The energies of the metals with a U, and of O₂, F₂ and Cl₂, each have a shift that is fitted to measured formation enthalpies.", "A label such as O1 counts that element's sites, in the structure's order.", "The formation energy is relative to Fe's fitted energy, black As (not its usual form) and O₂'s fitted energy.", "Our list of phases has no other structure of this formula, so none was compared.", "The relaxed crystal is itself among the listed phases, one from the Materials Project.", "In our tests on oxides, the gap in r²SCAN with a U missed measured ones by 0.5 eV on average, and was about as often too wide as too narrow.", "r²SCAN+U can choose the wrong magnetic order, or give one to a crystal that really has none."], "caution": "Some of these results are doubtful; see the notes after them.", "structure": {"cell": {"a": 8.525, "c": 5.625}, "sites": [["Fe", "4d", 0, 0.5, 0.25], ["As", "8h", 0.1735, 0.1888, 0], ["O", "8g", 0.1845, 0.6845, 0.25], ["O", "8h", 0.1407, 0.3899, 0]], "relaxed_in": "r²SCAN+U (U = 2.5 eV on Fe)", "before_relaxation": {"source": "a calculated one from the Alexandria database", "space_group": "P4_2/mbc", "cell": {"a": 8.631, "c": 5.795}, "sites": [["Fe", "4d", 0, 0.5, 0.25], ["As", "8h", 0.1742, 0.1897, 0], ["O", "8g", 0.185, 0.685, 0.25], ["O", "8h", 0.138, 0.3912, 0]]}}, "values": {"formation_energy_eV_per_atom": -1.424, "energy_above_hull_meV_per_atom": 0, "band_gap_eV": 2.32, "gap_is_direct": true, "least_direct_gap_eV": 2.32, "density_g_per_cm3": 4.38, "volume_Å3_per_atom": 14.6, "magnetic_order": "antiferromagnetic", "kind_of_order_is_decided_in_this_method": true, "net_moment_μB_per_formula_unit": 0.0, "dimensions_of_bonding": 3, "is_polar": false, "nearest_neighbours_Å": {"As–O": 1.74, "Fe–O": 2.07}, "neighbours": {"Fe": "6 O (4 at 2.07 and 2 at 2.22 Å) [FeO₆ octahedron, angles 85 to 95°]", "As": "3 O (1 at 1.74 and 2 at 1.86 Å) [AsO₃ trigonal pyramid]", "O1": "2 As at 1.86 Å (123° apart) and 1 Fe at 2.22 Å", "O2": "1 As at 1.74 Å and 2 Fe at 2.07 Å"}, "shortest_distances_of_other_pairs_Å": {"Fe–Fe": 2.81}, "lowest_mixture_of_other_formulas": [{"formula": "Fe4As5O13", "space_group": "P-1", "share_of_atoms": 0.786, "formation_energy_eV_per_atom": -1.505, "structure_is_from": "the Materials Project"}, {"formula": "As2O3", "space_group": "P2_1/c", "share_of_atoms": 0.179, "formation_energy_eV_per_atom": -1.354, "structure_is_from": "the Materials Project"}, {"formula": "As", "share_of_atoms": 0.036}], "energy_above_that_mixture_meV_per_atom": 0}, "notes_on_the_results": {"notes": ["Through its 6 O, Fe shares edges with 2 Fe, and corners with 8 As. Through its 3 O, As shares corners with 4 Fe and 2 As (As–O–As 123°).", "Occupations of the d shells' natural orbitals, out of 1 for each spin, with U = 2.5 eV on Fe: Fe, majority 1.00 × 2, 0.99 × 3 and minority 0.98, 0.13, 0.09, 0.04, 0.03.", "The electrons with a U may settle in several states, and this is the lowest that a search found in this cell.", "The band gap is direct, at Γ."]}, "run_times": {"relaxation_and_ground_state": ["The learned potential PET-OMat, first guess at the structure, which DFT may not use (28 atoms): 10 s on 4 vCPUs (AMD EPYC).", "r²SCAN+U single point, 13 runs (28 atoms): from 12 s (24 k-points, light settings) to 29 s (24 k-points, spin-polarised, light settings) on 4 vCPUs (AMD EPYC), summing to 4.7 min.", "r²SCAN+U single point, 7 runs (spin-polarised): from 15 s (56 atoms, 12 k-points, light settings) to 25 s (28 atoms, 90 k-points) on 16 vCPUs (AMD EPYC), summing to 2.3 min.", "r²SCAN+U search for the lowest filling of the orbitals, 2 runs (28 atoms, 8 k-points, spin-polarised, light settings): 26 s to 3.9 min each on 4 vCPUs (AMD EPYC).", "r²SCAN+U relaxation, 2 runs (28 atoms, 24 k-points, spin-polarised): 25 s (7 steps) and 25 s (6 steps) on 16 vCPUs (AMD EPYC).", "r²SCAN+U single point with band energies, 2 runs (28 atoms, 90 k-points, spin-polarised): 24 s (bands at 7 k-points) and 42 s (bands at 24 k-points) on 16 vCPUs (AMD EPYC).", "Together these used 1.7 vCPU-hours."]}}